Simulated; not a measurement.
{"fragment": "AlF", "formula": "AlF", "face": "NiAl(100)", "about": "Part of a network of reactions for the thermal atomic layer deposition of NiAl on itself. The slab was cut from the crystal at rev-vdW-DF2's lattice (a = 2.881 Å), and is 8.6 Å thick, with its lowest 57% of atoms held and Al outermost. In rev-vdW-DF2 its surface energy is 26% above that of the lowest face that was tried, (110), at chemical potentials midway between those of the film's equilibria with its two neighbouring solids. In rev-vdW-DF2's tests of this slab with Cl, CO and an adatom, a finer k-mesh than the energies' moved an energy of adsorption by up to 0.02 eV (1.4%), a wider cell (where the site was the same) by 0.007 eV (0.4%), and more held layers by 0.03 eV (1.9%), where the percentages are of those energies' mean size.", "method": "Plane-wave PAW DFT. rev-vdW-DF2 made the structures and vibrations, from starts that learned potentials proposed, and r²SCAN+rVV10, optB88-vdW and RPBE are single points on those structures. optB88-vdW is close kin to rev-vdW-DF2, so their agreement shows little, and RPBE has no dispersion, so it binds large fragments too weakly. A star marks what is adsorbed. Each fragment is alone in its cell on a clean face, where a film that grows is crowded and rough. Energies are electronic, with no zero-point energy unless they say so. The slab is Al48Ni36, with its lowest 48 atoms held, in a cell of 1.00 nm² by 25 Å, with a dipole correction. Its k-mesh is 2×2 shifted for structures and 3×3 shifted for energies, which are extrapolated from a Gaussian smearing of 0.2 eV. Each energy had a search for lower electronic states. rev-vdW-DF2's also tested for a magnet, and the other methods have spin only where it found one. Free molecules and solids were relaxed in rev-vdW-DF2 too, in cells and meshes of their own, and each method has one cutoff for them and the slab. Atoms count as bonded within 1.22 times the sum of their covalent radii plus 0.1 Å, and hollows of different stacking aren't told apart. Wavenumbers are with the slab held still, so by the reduced mass the stretch of a bond to one of its atoms is too low, by up to about half where that atom is much the lighter.", "search": "The learned potential PET-MAD relaxed 40 starts, which were made by docking it at random sites. It then tried 16 changes to the lowest. Another learned potential relaxed 48 more starts. DFT relaxed 2 of the proposed structures.", "known_errors": ["Against 9 binding energies of H, O and small molecules on Ru, Rh and Ir, derived from measurements, the mean absolute error was 0.33 eV (29% of the mean size) in rev-vdW-DF2, 0.49 (43%) in r²SCAN+rVV10, 0.33 (29%) in optB88-vdW and 0.29 (25%) in RPBE. In rev-vdW-DF2, all of them were too strong. RPBE's error is mostly that of NH₃ and two alkanes, which it binds too weakly or not at all. In rev-vdW-DF2, 7 differences between them of over 0.2 eV (0.61 on average) were 25% off, and 100% had the right sign. So rev-vdW-DF2 missed our pass mark (0.2 eV and 25%, with differences under 50% off and 85% right in sign). Trends between faces are barely tested. No measured case had a halogen, a precursor or a large ligand, or was on Mo or a compound.", "In all 26 whole reactions that were checked against tabulated enthalpies (of metal halides, carbonyls and RuO₄), all four methods put the way from the gaseous precursor to the film too far uphill, by a mean 1.6 to 1.9 eV a molecule (47% to 57% of the mean size). Their spread doesn't show this error, and how it's shared among the steps is unknown.", "A random 75 early fragments were searched again, about three times as hard and from another seed. In rev-vdW-DF2 that found a state over 0.1 eV lower (3% of a mean formation energy) in 6 of them, by at most 0.8 eV. The larger ones among them had had about 50 to 65 starts on PET-MAD, where later ones have 112."], "adsorption_energy_eV": {"reaction": "AlF(g) → AlF*", "rev-vdW-DF2": -2.44, "r²SCAN+rVV10": -2.88, "optB88-vdW": -2.43, "RPBE": -2.34, "range": "0.54 eV, 21% of their mean size (0.45 eV without RPBE)", "signs": "agree"}, "formation_energy_eV": {"reaction": "Al(solid) + HF(g) → AlF* + 0.5 H2(g)", "rev-vdW-DF2": -2.39, "r²SCAN+rVV10": -2.42, "optB88-vdW": -2.58, "RPBE": -2.28, "range": "0.30 eV, 12% of their mean size (0.19 eV without RPBE)", "signs": "agree"}, "desorption": {"about": "Whole, by detailed balance with an ideal gas, assuming that every collision sticks with no barrier, on 15 sites a nm². It may react sooner. The adsorbate's atoms vibrate harmonically on a rigid slab, with imaginary modes and those under 50 cm⁻¹ raised to that, which understates the entropy of what is loosely bound.", "°C": [200, 300, 400], "rev-vdW-DF2_zero_point_change_on_adsorbing_eV": 0.05, "free_energy_of_adsorption_at_10_Pa_eV": {"rev-vdW-DF2": [-1.27, -1.03, -0.8], "r²SCAN+rVV10": [-1.7, -1.47, -1.24], "optB88-vdW": [-1.25, -1.02, -0.79], "RPBE": [-1.16, -0.93, -0.7]}, "log10_rate_constant_per_s": {"rev-vdW-DF2": [-9.4, -5.1, -2.0], "r²SCAN+rVV10": [-14.1, -8.9, -5.3], "optB88-vdW": [-9.3, -4.9, -1.9], "RPBE": [-8.3, -4.1, -1.2], "range": [5.8, 4.8, 4.1], "range_without_RPBE": [4.8, 4.0, 3.4]}}, "in_rev-vdW-DF2": {"bonded": "Al to 4 Al", "bonds_to_the_slab_Å": {"Al1–Al(s)": [2.67, 2.67, 2.67, 2.67]}, "own_bonds_Å": {"Al1–F2": 1.67}, "bader_charge_e": -0.03, "bader_charges_e": {"Al1": 0.86, "F2": -0.89}, "work_function_eV": {"clean": 4.22, "with_it": 5.08}, "largest_move_of_a_slab_atom_Å": 0.24, "wavenumbers_cm-1": "80 80 188 191 201 784", "poses_and_their_eV_above_it_on_the_structures_mesh": [["Al to 4 Al", 0.0], ["Al to 4 Al; F to 1 Al", 0.36]], "structure_Å": "Al1 0.00 0.00 1.90; F2 0.00 0.00 3.58; Al(s) -0.39 1.92 0.08; Al(s) 1.92 0.38 0.08; Al(s) -1.92 -0.38 0.08; Al(s) 0.39 -1.92 0.08"}, "run_times": ["a search for a fragment's poses with the learned potential PET-MAD (86 atoms): 70 s on 16 vCPUs (AMD EPYC).", "relaxations with a learned potential, and not DFT (86 atoms): 2 s on one shared H100.", "rev-vdW-DF2 relaxation of a slab, 3 runs (84 to 86 atoms): 53 to 79 s each on 16 vCPUs (Intel Xeon).", "rev-vdW-DF2 single point on a slab, with a search for lower electronic states, 3 runs (84 to 86 atoms): 25 to 516 s each on 16 vCPUs (AMD EPYC, Intel Xeon).", "r²SCAN+rVV10 single point on a slab, with a search for lower electronic states, 2 runs (84 to 86 atoms): 109 to 214 s each on 16 vCPUs (AMD EPYC, Intel Xeon).", "optB88-vdW single point on a slab, with a search for lower electronic states, 2 runs (84 to 86 atoms): 37 to 42 s each on 16 vCPUs (AMD EPYC).", "RPBE single point on a slab, with a search for lower electronic states, 2 runs (84 to 86 atoms): 39 to 58 s each on 16 vCPUs (AMD EPYC, Intel Xeon).", "rev-vdW-DF2 force constants of an adsorbate by finite differences in the DFT code (86 atoms): 129 s on 16 vCPUs (Intel Xeon)."]}